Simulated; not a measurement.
{"formula": "BaTi(AsO4)2", "space_group": "C2/m", "property": "quasiparticle band gap", "method": {"name": "G₀W₀ from r²SCAN with the DFT code's correction for the incomplete basis, without phonons or spin–orbit coupling, but for the values that name the coupling", "program": "The DFT code, with the basis correction from", "known_error": "In our tests on 28 compounds of Ti, V or Cr, G₀W₀ from r²SCAN with the basis correction and the self-energy's diagonal alone missed 9 measured band gaps by 0.3 eV on average (by 6% in the median) and by 0.9 at worst, and was too wide in 7 and too narrow in 2. It lay from 0.27 eV below to 2.61 eV above the 19 measured optical gaps, which excitons can lower, and differed from them by 32% in the median. Spin–orbit coupling was included in 24 of those tests."}, "notes": ["For the gap with spin–orbit coupling, each band edge is moved as the coupling moves it in r²SCAN.", "Excitons absorb light below this gap: by some tens of meV in a covalent semiconductor, by up to several tenths of an eV in an oxide, and by 1 to 4 eV where molecular ions or separate groups, such as NO₂⁻ or VO₄³⁻, hold them.", "Coordinates of k are in the reciprocal axes of the conventional cell."], "caution": "Some of these results are doubtful; see the notes after them.", "structure": {"cell": {"a": 8.374, "b": 5.444, "c": 7.82, "beta": 94.44}, "sites": [["Ba", "2a", 0, 0, 0], ["Ti", "2c", 0, 0, 0.5], ["As", "4i", 0.3702, 0, 0.7053], ["O", "4i", 0.226, 0, 0.5433], ["O", "4i", 0.3118, 0, 0.9032], ["O", "8j", 0.0134, 0.2477, 0.3175]], "relaxed_in": "r²SCAN", "starting_structure": "a calculated one from the Materials Project"}, "values": {"band_gap_eV": 4.98, "gap_type": "indirect", "valence_top_at": "zone-boundary point k = (0, 0, 0.5)", "conduction_bottom_at": "zone-boundary point k = (1, 0, −0.5)", "least_direct_gap_eV": 5.06, "least_direct_gap_at": "zone-boundary point k = (1, 0, 0)", "numerical_error_eV": 0.25, "quasiparticle_weight_at_valence_top": 0.75, "quasiparticle_weight_at_conduction_bottom": 0.75, "gap_between_the_same_states_in_r²SCAN_eV": 3.14, "gap_between_the_same_states_with_bare_exchange_eV": null, "band_gap_with_spin_orbit_eV": 4.98, "least_direct_gap_with_spin_orbit_eV": 5.06}, "ground_state": {"method": "r²SCAN", "program": "dft", "energy_above_hull_meV_per_atom": 0, "band_gap_eV": 3.04, "magnetic_order": "none"}, "notes_on_the_results": {"notes": ["In r²SCAN the valence-band top is at the zone-boundary point k = (1, 0, 0), where G₀W₀'s band is too near its own top to tell which is higher.", "On 36 k-points, with the screening and the empty bands cut off at 100 eV, G₀W₀'s gap is an unconverged 5.07 eV between the final edge states. Extrapolating the mesh, from 18 and 36 points, changes that by −0.02 eV. The DFT code's own correction for the incomplete basis, taken from two further runs on that finer mesh, one without it and one with it and with the program's own choice of bands and screening cutoff, changes it by −0.07 eV. An edge lies between the mesh's points, where the correction is interpolated. The numerical error is about ±0.25 eV, mostly from the basis. The basis's share of that error isn't measured for this crystal, but is taken as 40% of the correction, and at least 0.25 eV.", "An edge lies at a k-point that only the coarser mesh has, so the gap with bare exchange isn't given.", "The compact d levels of Ti converge very slowly with the basis in GW, so where they form a band edge, the gap rests on the DFT code's correction for that basis, and may be off by a few tenths of an eV. Its accuracy isn't established for Ti, where the error may be larger.", "Spin–orbit coupling changes r²SCAN's gap by under 0.02 eV.", "As is usual, this G₀W₀ takes only the self-energy's diagonal, and linearises the quasiparticle equation. The weights Z are from the runs without the basis correction.", "The DFT code gives the quasiparticle levels and their correction for the basis, and our own scripts extrapolate them in k-points and interpolate them onto a denser mesh of k-points."]}, "run_times": {"this_property": ["G₀W₀@r²SCAN quasiparticle energies with their ground state (12 atoms, 18 k-points, 454 bands, 100 eV screening cutoff): 16 s on 4 vCPUs (Intel Xeon).", "G₀W₀@r²SCAN quasiparticle energies with their ground state (12 atoms, 36 k-points, 454 bands, 100 eV screening cutoff): 33 s on 16 vCPUs (Intel Xeon).", "r²SCAN single point with band energies (12 atoms, 48 k-points, bands at 15 k-points): 9 s on 4 vCPUs (Intel Xeon).", "G₀W₀@r²SCAN quasiparticle energies without the basis correction, with their ground state (12 atoms, 36 k-points, 454 bands, 100 eV screening cutoff): 91 s on 4 vCPUs (Intel Xeon).", "G₀W₀@r²SCAN quasiparticle energies with the basis correction, with their ground state (12 atoms, 36 k-points, 298 bands, 100 eV screening cutoff): 3.5 min on 4 vCPUs (Intel Xeon).", "r²SCAN+SOC single point with band energies (12 atoms, 48 k-points, with a search for the band edges over many further k-points): 16 s on 16 vCPUs (Intel Xeon).", "Together these used 35 vCPU-minutes."]}}